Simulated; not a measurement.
{"formula": "Mn2NiPtN", "space_group": "P4/mmm", "property": "electric field gradients and quadrupole couplings", "method": {"name": "r²SCAN", "program": "our DFT code", "known_error": "In our tests on 74 crystals, none a known magnet or with a U, 83 quadrupole couplings lay typically 10% from the measured ones, but small ones can be far off, and in four salts with nearly degenerate d orbitals Fe's Mössbauer splittings were mostly 1.6 to 3 times too large."}, "notes": ["The gradients are for atoms at rest. Vzz is the tensor's principal value of largest size. A coupling is the size of eQVzz/h, for the isotope's tabulated quadrupole moment Q (Stone, IAEA, INDC(NDS)-0833, 2021).", "Spin–orbit coupling is left out, which can move the gradients at and beside Pt. In our tests it moved some heavy elements' by next to nothing, and Bi's in Bi₂Se₃ by over half.", "The gradient at Ni is less sure than the known error says. In our repeats of gradients over 0.3 × 10²¹ V/m² that passed our other checks, our DFT code's and VASP's sizes differed by over a quarter at 17 of 48 sites of Ni and 12 of 44 of Ir, against 4% of all others.", "The gradients are those of the magnetic state, whose order, uneven filling of the orbitals or slight distortion can give a site a gradient or an asymmetry that the structure's symmetry forbids. Where it makes a site's atoms differ, the largest is given. An NQR line leaves out the hyperfine field of that order, which would split it.", "The remaining notes are on the crystal's structure and ground state.", "r²SCAN can give a metal moments that are too large, or that the real one lacks, and can choose the wrong order.", "r²SCAN's large moments on Mn made several metals' volumes over 5% too large in our tests."], "caution": "Some of these results are doubtful; see the notes after them.", "structure": {"cell": {"a": 3.952, "c": 3.787}, "sites": [["Mn", "2e", 0, 0.5, 0.5], ["Ni", "1a", 0, 0, 0], ["Pt", "1c", 0.5, 0.5, 0], ["N", "1b", 0, 0, 0.5]], "relaxed_in": "r²SCAN", "starting_structure": "a calculated one from the Alexandria database"}, "values": {"sites": {"Mn": {"Vzz_1e21_V_per_m2": -6.13, "asymmetry": 0.02, "Vzz_axis": "at right angles to c (towards a neighbouring N)", "isotope": "55Mn", "quadrupole_coupling_size_MHz": 48.9, "highest_NQR_line_MHz": 14.7}, "Ni": {"Vzz_1e21_V_per_m2": 1.87, "asymmetry": 0.0, "isotope": "61Ni", "quadrupole_coupling_size_MHz": 7.33, "highest_NQR_line_MHz": 3.66}, "Pt": {"Vzz_1e21_V_per_m2": null}, "N": {"Vzz_1e21_V_per_m2": 1.79, "asymmetry": 0.0, "isotope": "14N", "quadrupole_coupling_size_MHz": 0.883, "highest_NQR_line_MHz": 0.662}}}, "ground_state": {"method": "r²SCAN", "program": "our DFT code", "energy_above_hull_meV_per_atom": 0, "magnetic_order": "antiferromagnetic"}, "notes_on_the_results": {"notes": ["In 10²¹ V/m², Vzz comes out as +6.18 (asymmetry 0.00) at Pt. That isn't given as a value, since it's what is left of large parts that cancel, on which our codes have disagreed.", "Among the atoms of Mn, Vzz lies along 2 different directions.", "By Löwdin's projections, Mn's d orbitals hold 5.50 electrons, and dxy + dx²−y² − (dxz + dyz)/2 − dz² is +0.06, with z along the axis of Vzz. These counts move charge from anions to cations, so they compare only between sites with like neighbours, and to about 0.03 electron. A positive imbalance makes Vzz more positive, but uneven p orbitals, which aren't counted, often outweigh it.", "At Ni and N, a coarser mesh of k-points may change the gradient by up to a quarter, or by 0.04 × 10²¹ V/m² where it is small."]}, "run_times": {"this_property": ["Our DFT code, r²SCAN single point with electric field gradients, 2 runs (10 atoms, spin-polarised): 24 s (1,536 k-points) and 36 s (3,388 k-points) on 16 vCPUs (AMD EPYC).", "Our DFT code, r²SCAN single point (10 atoms, 810 k-points, spin-polarised): 20 s on 16 vCPUs (AMD EPYC).", "Together these used 21 vCPU-minutes."]}}